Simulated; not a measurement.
{"formula": "K2Mg3F8", "space_group": "C2/m", "property": "refractive index and optical absorption", "method": {"name": "r²SCAN by independent particles, moved to HSE06's gap, without excitons, local fields, phonons or spin–orbit coupling", "program": "dft", "known_error": "In our tests on 54 crystals with direct gaps over 1.2 eV, it missed the refractive index measured below the gap by 3% on average, while Abbe numbers were about a quarter too high, and absorption near the edge was often only half the measured."}, "notes": ["The onsets rest on HSE06's gap, which is too narrow in such halides, and leave out excitons, which lower a real edge and so take back part of that error. In our tests on five, that gap lay from 1.5 eV under the measured edge of absorption to 0.3 above it.", "The remaining notes are on the crystal's structure and ground state.", "The gap of a halide in r²SCAN is typically 25 to 35% too narrow, by our tests."], "structure": {"cell": {"a": 12.355, "b": 6.202, "c": 5.255, "beta": 108.95}, "sites": [["K", "4i", 0.2746, 0, 0.8317], ["Mg", "2a", 0, 0, 0], ["Mg", "4h", 0, 0.2596, 0.5], ["F", "4i", 0.0874, 0, 0.4004], ["F", "4i", 0.4013, 0, 0.5335], ["F", "8j", 0.0896, 0.2177, 0.882]], "relaxed_in": "r²SCAN", "starting_structure": "a calculated one from the Alexandria database"}, "values": {"refractive_index_at_long_wavelengths": 1.35, "electronic_permittivity": 1.82, "refractive_index_at_589_nm": 1.35, "birefringence_at_long_wavelengths": 0.001, "birefringence_at_589_nm": 0.001, "abbe_number": 120, "onset_of_direct_absorption_at_1_per_μm_eV": 8.9, "onset_above_band_gap_eV": 0.19, "onset_of_direct_absorption_at_10_per_μm_eV": 9.59, "direct_absorption_at_589_nm_per_μm": 0, "efficiency_of_an_ideal_solar_cell_0.5_μm_thick_by_direct_absorption_percent": 0.0}, "ground_state": {"method": "r²SCAN", "program": "dft", "energy_above_hull_meV_per_atom": 73, "magnetic_order": "none"}, "notes_on_the_results": {"notes": ["Every transition is moved up by 1.36 eV, which makes the least direct gap 8.84 eV, as in HSE06. The band gap in HSE06 is 8.71 eV, and without phonons nothing is absorbed between the two.", "The transition across r²SCAN's least direct gap, at Γ, is allowed: its Kane energy 2|p|²/m is 1.33 eV, as a mean over polarisations. That is summed over the 2 transitions within about 0.03 eV of the lowest. Another strong transition lies only 0.10 eV higher, and isn't counted.", "Some polarisation reaches 1 per μm at 8.85 eV, and at 9.03 eV all of them do, a spread of 0.18 eV. The first polarisation lies along b and the last at 47° from c, 90° apart.", "Up to 16 eV, the mean ε₂, smoothed by 0.1 eV, has a peak of 1.2 at 14.3 eV."]}, "run_times": {"this_property": ["HSE06 single point with band energies (13 atoms, 30 k-points, bands at 6 k-points): 18 s on 16 vCPUs (Intel Xeon).", "r²SCAN single point with independent-particle optics (13 atoms, 100 k-points, 99 bands, k·p interpolation between the k-points): 81 s on 4 vCPUs (Intel Xeon).", "r²SCAN single point with independent-particle optics (13 atoms, 100 k-points, 1 k-point for the optics, 31 empty bands): 26 s on 4 vCPUs (Intel Xeon).", "Together these used 12 vCPU-minutes."]}}